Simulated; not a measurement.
{"formula": "Ga2O3", "crystal": "β-Ga2O3", "space_group": "C2/m", "property": "how much a point defect lowers the lattice thermal conductivity", "of": {"defect": "P on Ga's site", "site": "4i (0.0907, 0, 0.295)", "charge": 2, "unpaired_electrons": 0, "guest's_distance_from_that_site_in_r²SCAN_Å": 0.05, "masses_amu": {"P": 31.0, "Ga": 69.7}, "1e20_per_cm3_as_percent_of_the_atoms": 0.11}, "series": ["Defects on Ga's site in β-Ga2O3, at a charge of +2, as scatterers of heat", "P on Ga's site in β-Ga2O3, at each charge, as a scatterer of heat", "P on Ga's site in different crystals, at a charge of +2, as a scatterer of heat"], "method": {"programs": "VASP 6.6.1 for the forces, phono3py 4.13 for three-phonon scattering and the Boltzmann equation, FourPhonon 1.3 for four-phonon scattering, and our own scripts for the sum over the three lowest branches, isotope scattering (by Tamura's formula), relaxations, force constants and T-matrix", "steps": ["The defect's spin and starting structure were taken from a separate search of ours in VASP, among several structures. By that search's energies in r²SCAN, set against HSE06's band edges, this is its stable charge for Fermi levels from 0 to 4.08 eV above the valence-band top, in a gap of 4.2 eV.", "It was relaxed in r²SCAN in supercells of 90 and 160 sites, and from r²SCAN's structure in HSE06 and in PBEsol in 90, each at that method's own lattice constants, in a uniform background charge. Its distances and stretching constants are given for the large supercell in r²SCAN, and for the small one in the other two.", "In each of those, force constants were calculated for the guest and its first neighbours, and for any far-moved or spin-bearing atoms and their neighbours, by moves of ±0.02 Å, with symmetry used for equivalent atoms. In r²SCAN's small supercell that was done for the nearest 17 atoms, out to about the second neighbours, and every method takes the outer ones' part from there. HSE06 and PBEsol take the change from the small supercell to the large one from r²SCAN. Further out, to about 9 Å, the change in the force constants comes from the defect's strain and the pure crystal's third-order constants.", "Each phonon's rate of scattering is the T-matrix's, which holds to all orders for one defect in an endless crystal (after Mingo and others, 2010). It's averaged over the defect's orientations, multiplied by the concentration, and added to the phonon's other rates. A rate that is given for a frequency is a weighted mean over the phonons within about 12% of it, each scaled to it as the fourth power (or within about 20% and as the square, for the pure crystal's). So near a sharp resonance it can be far from the rate at that very frequency. Mass and bonds interfere, so their separate parts don't add up to the whole. A resonance here is a frequency at which one scattering channel's phase shift rises through an odd multiple of π/2, where that channel scatters as strongly as it can. It may be sharp or very broad, and is counted only if the shift goes on by at least 0.1π before it falls back. The shifts are found with the crystal's spectrum smoothed over about 0.2% of its highest frequency, so a resonance that needs a sharper feature of that spectrum, such as a flat band's edge, isn't counted. In 200 tests on coarser grids of frequencies and wavevectors, 96% gave the same result within 3%. In the others the lowest resonance moved by up to 60%, or was found on only one grid.", "The pure crystal was relaxed in each method, at 0 K and with no thermal expansion. HSE06's was relaxed in r²SCAN with the hybrid's change in the forces and stress added, as found in a supercell of 90 atoms.", "Its harmonic force constants come from moving each atom by ±0.02 Å, in r²SCAN in a supercell of 160 atoms. HSE06's and PBEsol's are those, plus the method's own difference from r²SCAN in 90 atoms. Each supercell has one k-point, away from Γ, and a cutoff of 420 eV. The dipoles' long-range part has VASP's Born charges in PBEsol, and the electronic permittivity in r²SCAN from our DFT code. It's multiplied by 1.05 in HSE06 and 0.91 in PBEsol, as fitted to their distant force constants.", "Its third- and fourth-order constants were fitted to the forces in small, randomly shaken supercells, in r²SCAN and in PBEsol. HSE06 has no fit of its own. It takes r²SCAN's, with the third order multiplied by 0.99, the ratio of the two methods' cubic forces in one shaken supercell.", "The conductivity is the lattice's alone, with three-phonon, four-phonon and natural isotope scattering, and is a mean over directions unless one is named. Relaxation times were summed over a mesh of 2,990 wavevectors, except in the three lowest branches, which our own script summed over 6,000 distinct ones that crowd towards Γ. There the three- and four-phonon rates are interpolated, with the three-phonon ones near Γ calculated on meshes two and four times as fine. For longer waves than were calculated, both are taken to fall as the square of the frequency. What the full solution of the Boltzmann equation adds to the relaxation times' result was taken from a mesh of 126 wavevectors, and the tunnelling between branches was added."], "known_error": "This method missed our pass mark against measurements at 300 K. For 11 impurities that give few free carriers, r²SCAN's added thermal resistivity is typically off by a factor of 1.6, either way, where the mark was 1.5. The worst three are off by 2.5 to 3, and the conductivity itself typically by 22%. Of 21 pairs of their samples that differ clearly, 15 are in the right order. A twelfth impurity gave no result. No oxide is in that check. It's much worse for dopants that give free carriers. For five in Si, 3C-SiC and GaN, the measured added resistivity is typically four times r²SCAN's, and can be far more, probably because the carriers' own scattering is left out. So these values aren't those of a crystal with that many free carriers. The change in the force constants is cut off beyond the nearest atoms, in every method alike. Against r²SCAN's own forces for a frozen sound wave, on ten dopants, that put the bonds' part of the scattering off by about 10% in the middle of the acoustic band, and by a typical factor of 1.5 (2.7 at worst) at the lowest frequencies tested, either way. Against published calculations of 12 defects, r²SCAN's added resistivity is within 40% for nine. For three shallow dopants it's about two to four times smaller than theirs, which we haven't explained."}, "results": {"r²SCAN": {"mean_conductivity_at_300_K_without_free_carriers_W_per_m_K": {"pure": 19.0, "1e17 per cm³": 19.0, "1e18 per cm³": 19.0, "1e19 per cm³": 18.6, "1e20 per cm³": 16.0, "1e21 per cm³": 9.54}, "defects_per_cm3_that_lower_it_by": {"a tenth": 5.4e+19, "half": "over 1e21"}, "with_1e20_defects_per_cm3": {"fall_at_300_K_percent": 16, "added_thermal_resistivity_at_300_K_m_K_per_kW": 10, "conductivity_at_300_K_with_part_of_the_scattering_W_per_m_K": {"the change of mass alone": 18.5, "the change of the bonds alone": 15.9}, "other_conductivities_W_per_m_K": {"along a, at 300 K": {"pure": 14.1, "with_defects": 12.1}, "along b, at 300 K": {"pure": 24.5, "with_defects": 19.7}, "across a and b, at 300 K": {"pure": 18.6, "with_defects": 16.0}, "at 200 K": {"pure": 32.5, "with_defects": 24.7}, "at 400 K": {"pure": 13.6, "with_defects": 12.0}, "at 600 K": {"pure": 8.71, "with_defects": 8.04}, "with boundaries that limit free paths to 20 nm, at 300 K": {"pure": 6.17, "with_defects": 5.22}, "with boundaries that limit free paths to 100 nm, at 300 K": {"pure": 10.2, "with_defects": 8.24}, "with boundaries that limit free paths to 1000 nm, at 300 K": {"pure": 15.0, "with_defects": 12.2}}, "below_which_half_of_the_heat_is_carried_by_relaxation_times_at_300_K": {"frequency_THz": {"pure": 2.3}, "free_path_nm": {"pure": 79}}, "mean_scattering_rates_of_phonons_at_300_K_per_ns": {"1 THz": {"by_the_defects": 0.41, "by_their_mass_alone": 0.024, "by_their_bonds_alone": 0.39, "in_the_pure_crystal": 16}, "1.5 THz": {"by_the_defects": 2.9, "by_their_mass_alone": 0.12, "by_their_bonds_alone": 2.8, "in_the_pure_crystal": 36}, "2 THz": {"by_the_defects": 13, "by_their_mass_alone": 0.43, "by_their_bonds_alone": 14, "in_the_pure_crystal": 63}, "3 THz": {"by_the_defects": 69, "by_their_mass_alone": 2.2, "by_their_bonds_alone": 74, "in_the_pure_crystal": 130}, "4 THz": {"by_the_defects": 95, "by_their_mass_alone": 11, "by_their_bonds_alone": 95, "in_the_pure_crystal": 210}, "6 THz": {"by_the_defects": 100, "by_their_mass_alone": 28, "by_their_bonds_alone": 98, "in_the_pure_crystal": 320}}}, "lowest_resonance": {"frequency_THz": 3.7}, "the_guest's_neighbours": [{"to": "2 O", "distance_Å": 1.54, "stretching_constant_eV_per_Å2": 28.0}, {"to": "2 O", "distance_Å": 1.56, "stretching_constant_eV_per_Å2": 25.2}], "Ga's_neighbours_in_the_pure_crystal": [{"to": "3 O", "distance_Å": 1.84, "stretching_constant_eV_per_Å2": 13.2}, {"to": "1 O", "distance_Å": 1.87, "stretching_constant_eV_per_Å2": 10.5}], "principal_stiffnesses_against_moving_that_atom_alone_eV_per_Å2": {"P": [53.0, 57.8, 60.6], "Ga in the pure crystal": [19.5, 24.7, 26.8]}}, "HSE06": {"mean_conductivity_at_300_K_without_free_carriers_W_per_m_K": {"pure": 16.4, "1e17 per cm³": 16.4, "1e18 per cm³": 16.4, "1e19 per cm³": 16.1, "1e20 per cm³": 13.9, "1e21 per cm³": 8.31}, "defects_per_cm3_that_lower_it_by": {"a tenth": 5.7e+19, "half": "over 1e21"}, "with_1e20_defects_per_cm3": {"fall_at_300_K_percent": 16, "added_thermal_resistivity_at_300_K_m_K_per_kW": 11, "conductivity_at_300_K_with_part_of_the_scattering_W_per_m_K": {"the change of mass alone": 16.1, "the change of the bonds alone": 13.9}, "other_conductivities_W_per_m_K": {"along a, at 300 K": {"pure": 12.1, "with_defects": 10.4}, "along b, at 300 K": {"pure": 20.9, "with_defects": 17.1}, "across a and b, at 300 K": {"pure": 16.3, "with_defects": 14.1}, "at 200 K": {"pure": 27.7, "with_defects": 21.2}, "at 400 K": {"pure": 11.8, "with_defects": 10.4}, "at 600 K": {"pure": 7.61, "with_defects": 7.07}, "with boundaries that limit free paths to 20 nm, at 300 K": {"pure": 5.65, "with_defects": 4.85}, "with boundaries that limit free paths to 100 nm, at 300 K": {"pure": 9.04, "with_defects": 7.43}, "with boundaries that limit free paths to 1000 nm, at 300 K": {"pure": 13.1, "with_defects": 10.7}}, "below_which_half_of_the_heat_is_carried_by_relaxation_times_at_300_K": {"frequency_THz": {"pure": 2.2}, "free_path_nm": {"pure": 74}}, "mean_scattering_rates_of_phonons_at_300_K_per_ns": {"1 THz": {"by_the_defects": 0.61, "by_their_mass_alone": 0.023, "by_their_bonds_alone": 0.59, "in_the_pure_crystal": 21}, "1.5 THz": {"by_the_defects": 4.2, "by_their_mass_alone": 0.12, "by_their_bonds_alone": 4.1, "in_the_pure_crystal": 47}, "2 THz": {"by_the_defects": 18, "by_their_mass_alone": 0.43, "by_their_bonds_alone": 20, "in_the_pure_crystal": 82}, "3 THz": {"by_the_defects": 82, "by_their_mass_alone": 1.9, "by_their_bonds_alone": 87, "in_the_pure_crystal": 160}, "4 THz": {"by_the_defects": 99, "by_their_mass_alone": 9.1, "by_their_bonds_alone": 100, "in_the_pure_crystal": 280}, "6 THz": {"by_the_defects": 98, "by_their_mass_alone": 33, "by_their_bonds_alone": 98, "in_the_pure_crystal": 380}}}, "lowest_resonance": {"frequency_THz": 3.1}, "the_guest's_neighbours": [{"to": "2 O", "distance_Å": 1.54, "stretching_constant_eV_per_Å2": 29.0}, {"to": "2 O", "distance_Å": 1.56, "stretching_constant_eV_per_Å2": 26.0}], "Ga's_neighbours_in_the_pure_crystal": [{"to": "3 O", "distance_Å": 1.84, "stretching_constant_eV_per_Å2": 12.8}, {"to": "1 O", "distance_Å": 1.87, "stretching_constant_eV_per_Å2": 9.9}], "principal_stiffnesses_against_moving_that_atom_alone_eV_per_Å2": {"P": [55.3, 60.7, 63.2], "Ga in the pure crystal": [19.4, 24.2, 26.8]}}, "PBEsol": {"mean_conductivity_at_300_K_without_free_carriers_W_per_m_K": {"pure": 17.2, "1e17 per cm³": 17.2, "1e18 per cm³": 17.2, "1e19 per cm³": 16.9, "1e20 per cm³": 14.6, "1e21 per cm³": 8.83}, "defects_per_cm3_that_lower_it_by": {"a tenth": 6e+19, "half": "over 1e21"}, "with_1e20_defects_per_cm3": {"fall_at_300_K_percent": 15, "added_thermal_resistivity_at_300_K_m_K_per_kW": 10, "conductivity_at_300_K_with_part_of_the_scattering_W_per_m_K": {"the change of mass alone": 16.8, "the change of the bonds alone": 14.6}, "other_conductivities_W_per_m_K": {"along a, at 300 K": {"pure": 12.5, "with_defects": 10.9}, "along b, at 300 K": {"pure": 22.4, "with_defects": 18.4}, "across a and b, at 300 K": {"pure": 16.8, "with_defects": 14.6}, "at 200 K": {"pure": 29.1, "with_defects": 22.5}, "at 400 K": {"pure": 12.3, "with_defects": 11.0}, "at 600 K": {"pure": 7.93, "with_defects": 7.38}, "with boundaries that limit free paths to 20 nm, at 300 K": {"pure": 5.83, "with_defects": 5.0}, "with boundaries that limit free paths to 100 nm, at 300 K": {"pure": 9.48, "with_defects": 7.81}, "with boundaries that limit free paths to 1000 nm, at 300 K": {"pure": 13.8, "with_defects": 11.4}}, "below_which_half_of_the_heat_is_carried_by_relaxation_times_at_300_K": {"frequency_THz": {"pure": 2.2}, "free_path_nm": {"pure": 72}}, "mean_scattering_rates_of_phonons_at_300_K_per_ns": {"1 THz": {"by_the_defects": 0.47, "by_their_mass_alone": 0.027, "by_their_bonds_alone": 0.44, "in_the_pure_crystal": 18}, "1.5 THz": {"by_the_defects": 3.3, "by_their_mass_alone": 0.14, "by_their_bonds_alone": 3.2, "in_the_pure_crystal": 40}, "2 THz": {"by_the_defects": 15, "by_their_mass_alone": 0.53, "by_their_bonds_alone": 16, "in_the_pure_crystal": 70}, "3 THz": {"by_the_defects": 72, "by_their_mass_alone": 2.9, "by_their_bonds_alone": 76, "in_the_pure_crystal": 140}, "4 THz": {"by_the_defects": 86, "by_their_mass_alone": 13, "by_their_bonds_alone": 86, "in_the_pure_crystal": 230}, "6 THz": {"by_the_defects": 110, "by_their_mass_alone": 27, "by_their_bonds_alone": 110, "in_the_pure_crystal": 350}}}, "lowest_resonance": {"frequency_THz": 3.5}, "the_guest's_neighbours": [{"to": "1 O", "distance_Å": 1.56, "stretching_constant_eV_per_Å2": 27.3}, {"to": "1 O", "distance_Å": 1.56, "stretching_constant_eV_per_Å2": 25.6}, {"to": "2 O", "distance_Å": 1.57, "stretching_constant_eV_per_Å2": 23.7}], "Ga's_neighbours_in_the_pure_crystal": [{"to": "3 O", "distance_Å": 1.84, "stretching_constant_eV_per_Å2": 12.2}, {"to": "1 O", "distance_Å": 1.87, "stretching_constant_eV_per_Å2": 9.6}], "principal_stiffnesses_against_moving_that_atom_alone_eV_per_Å2": {"P": [49.9, 54.7, 57.2], "Ga in the pure crystal": [18.0, 22.8, 25.0]}}}, "agreement": "At 300 K, 1e20 of these defects per cm³ lower the mean conductivity by 16% in r²SCAN, 16% in HSE06 and 15% in PBEsol. So the methods agree closely on the added resistivity, whose largest value is 1.11 times the smallest. Beside that of the Ga that it replaces, the guest's mean stiffness is 141% higher in r²SCAN, 155% higher in HSE06 and 146% higher in PBEsol. In every method the change of the bonds alone scatters more than that of mass. The lowest resonance is at 3.7 THz in r²SCAN, 3.1 THz in HSE06 and 3.5 THz in PBEsol.", "structure": {"host": {"cell_in_Å": {"r²SCAN": {"a": 12.276, "b": 3.047, "c": 5.822, "β": 103.8}, "HSE06": {"a": 12.285, "b": 3.042, "c": 5.807, "β": 103.736}, "PBEsol": {"a": 12.273, "b": 3.049, "c": 5.811, "β": 103.733}}, "sites_in_r²SCAN": [["Ga", "4i", 0.0907, 0.0, 0.295], ["Ga", "4i", 0.3412, 0.0, 0.1853], ["O", "4i", 0.1647, 0.0, 0.6094], ["O", "4i", 0.1733, 0.0, 0.0629], ["O", "4i", 0.4963, 0.0, 0.7561]], "starting_structure": "a measured one from the Crystallography Open Database"}, "the_guest's_place_in_r²SCAN_as_fractions_of_the_cell": [0.093, 0.0, 0.302], "nearby_atoms_in_r²SCAN_in_Å_from_the_guest_with_x_along_a_and_y_in_the_plane_of_a_and_b": [["P", 0.0, 0.0, 0.0], ["O", 0.43, 0.0, 1.48], ["O", 1.15, 0.0, -1.03], ["O", -0.85, -1.29, -0.25], ["O", -0.85, 1.29, -0.25], ["Ga", 0.03, 3.02, -0.03], ["Ga", 0.03, -3.02, -0.03], ["O", 2.87, -1.53, 0.51], ["O", 2.87, 1.53, 0.51], ["Ga", 3.26, 0.0, -0.61], ["O", -3.28, 0.0, 0.49], ["Ga", 0.07, 1.58, 2.95], ["Ga", 0.07, -1.58, 2.95]]}, "notes": {"on all the methods": ["These values are for this defect alone, spread at random, with no clusters or precipitates. The higher concentrations may be far more than the crystal can dissolve.", "A charged defect comes with free carriers or with other defects that balance its charge, and their own scattering is left out, as is any heat that carriers conduct. For a shallow dopant, the free carriers can scatter more than the dopant does.", "The charge's pull on the ions is included only within the supercell. In 16 tests in r²SCAN, carrying it on to 11 Å by Coulomb's law typically raised the added resistivity by about 10% (from −4 to +21%), so it's probably a little low here, unless other charges screen that pull. The rates at the lowest frequencies typically rose by half, and at most nearly threefold, while some others fell. In 56 more tests it moved the lowest resonance by over 10% in about a tenth, and at most by a factor of two.", "Spin–orbit coupling is left out.", "In r²SCAN, the added resistivity at 1e20 per cm³ changes by 3.3% without the finest mesh of wavevectors, by relaxation times, and by 2.8% if the second neighbours' own force constants come from the strain alone.", "One of the pure crystal's shear moduli can be found from its long waves in two ways, which elasticity requires to agree. As speeds of sound, they differ by 8% in r²SCAN, probably from errors in the supercell's most distant force constants. ", "The pure crystal's own force constants and scattering rates were calculated once beforehand, in 1,291 core-hours, which the runs below leave out.", "VASP prints its BRMIX warning once in a charged cell's first, rough run, since that starts from neutral atoms' density. That one is harmless."]}, "run_times": ["r²SCAN relaxation in VASP (90 atoms): 1,523 s on 16 vCPUs (AMD EPYC).", "r²SCAN force constants in VASP, 6 runs (90 atoms): 791 to 2,154 s each on 16 vCPUs (AMD EPYC, Intel Xeon).", "the change in the force constants, and the supercell's stability, 4 runs: 2 s each on 4 vCPUs (AMD EPYC, Intel Xeon).", "r²SCAN relaxation in VASP, 2 runs (160 atoms): 340 to 1,769 s each on 32 vCPUs (Intel Xeon).", "r²SCAN force constants in VASP, 6 runs (160 atoms): 1,963 to 2,869 s each on 32 vCPUs (AMD EPYC, Intel Xeon).", "the change in the force constants, matched between the supercells, 3 runs: 1 to 3 s each on 4 vCPUs (AMD EPYC, Intel Xeon).", "the T-matrix, and the Boltzmann equation in phono3py, 3 runs: 141 to 168 s each on 16 vCPUs (AMD EPYC).", "the scattering's phase shifts, for any resonances, 3 runs: 70 to 99 s each on 16 vCPUs (AMD EPYC, Intel Xeon).", "HSE06 relaxation in VASP, 2 runs (90 atoms): 443 to 1,986 s each on 32 vCPUs (AMD EPYC, Intel Xeon).", "HSE06 force constants in VASP, 6 runs (90 atoms): 2,829 to 4,170 s each on 32 vCPUs (AMD EPYC).", "PBEsol relaxation in VASP (90 atoms): 523 s on 16 vCPUs (AMD EPYC).", "PBEsol force constants in VASP (90 atoms): 1,530 s on 16 vCPUs (Intel Xeon)."]}